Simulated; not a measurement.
{"formula": "La6Bi3As2Se", "space_group": "C2/m", "property": "orbital make-up of the electronic states", "method": {"name": "r²SCAN+rVV10, with Löwdin's projections of the states", "program": "our DFT code", "known_error": "In our tests on 61 crystals, our DFT code and VASP agreed within 0.05 eV on a centre and 1 point on a share nine times in ten, but another choice of orbitals often changes a share by 10 to 60% of itself, and typically moves a centre by 0.1 eV, or by 0.3 for an early metal's d and 0.7 for a metal's p."}, "notes": ["Our DFT code projects the states on free atoms' orbitals, made orthogonal by Löwdin's method, and our own script averages over energy, so counts and shares are approximate.", "A shell's centre is the mean energy of the middle 80% of its filled states, over all its element's atoms, and its marks are the means around their 10% and 90% points. Its count includes its share of the bonds, so a formally empty shell has one too.", "Energies are from the Fermi level, and states are counted down to −12 eV, or −17 for La 5d, Bi 6s, Bi 6p, As 4s, As 4p and Se 4p. A shell may have gaps between its marks, so its centre is a mean and needn't be a level. Weight in a distant band can pull a mark far out, and the centre too.", "Densities of states are of both spins, and are converged to about 5%, except beside narrow peaks and in dips. Those at the Fermi level are averaged over about 0.1 eV, so beside a steep edge they take in its tail.", "The rest of the states lies in shells that aren't named, such as most elements' outer s, or in no orbital, as between the atoms. Most metals' empty p shells aren't projected on, so their neighbours' counts and shares take in part of that weight.", "The d shell of La is wide enough to take in part of the neighbours' states, so its weight in the filled states and at the Fermi level can be too high.", "The f shell of La is empty in the free atom, so its count is mixed in from other states, and its weight in the filled states and at the Fermi level depends much on the projection.", "These states are calculated without spin–orbit coupling, which would split Bi 6p and Se 4p."], "structure": {"cell": {"a": 19.687, "b": 4.505, "c": 9.042, "beta": 103.49}, "sites": [["La", "4i", 0.1652, 0, 0.5962], ["La", "4i", 0.1712, 0, 0.073], ["La", "4i", 0.4948, 0, 0.2544], ["Bi", "2a", 0, 0, 0], ["Bi", "4i", 0.3349, 0, 0.6662], ["As", "4i", 0.3339, 0, 0.1678], ["Se", "2c", 0, 0, 0.5]], "relaxed_in": "r²SCAN+rVV10", "starting_structure": "a calculated one from the Alexandria database"}, "values": {"filled_shells": {"La 5d": {"electrons_per_atom": 2.0, "centre_eV": null, "lower_mark_eV": null, "upper_mark_eV": -1.0}, "La 4f": {"electrons_per_atom": 0.2, "centre_eV": -1.78, "lower_mark_eV": -4.5, "upper_mark_eV": -0.7}, "Bi 6s": {"electrons_per_atom": 1.6, "centre_eV": -10.54, "lower_mark_eV": -10.8, "upper_mark_eV": -10.2}, "Bi 6p": {"electrons_per_atom": 3.7, "centre_eV": -1.98, "lower_mark_eV": -3.0, "upper_mark_eV": -1.2}, "As 4s": {"electrons_per_atom": 1.5, "centre_eV": -10.36, "lower_mark_eV": -10.7, "upper_mark_eV": -10.2}, "As 4p": {"electrons_per_atom": 3.8, "centre_eV": -2.46, "lower_mark_eV": -3.2, "upper_mark_eV": -1.6}, "Se 4p": {"electrons_per_atom": 4.6, "centre_eV": -4.13, "lower_mark_eV": -4.5, "upper_mark_eV": -3.1}}, "states_at_the_fermi_level_per_eV_per_atom": 0.24, "mean_states_per_eV_per_atom_in_ranges_from_the_fermi_level": {"−1.5 to 0 eV": 0.35, "−0.3 to 0 eV": 0.19, "0 to 0.3 eV": 0.35, "0 to 1.5 eV": 0.72}, "shares_at_the_fermi_level_percent": {"La 5d": 74, "La 4f": 10, "Bi 6p": 8, "As 4p": 4, "Se 4p": 1, "the rest": 4}, "states_at_the_fermi_level_per_eV_per_atom_of_its_element": {"La 5d": 0.35, "La 4f": 0.048, "Bi 6s": 0.001, "Bi 6p": 0.076, "As 4s": 0.001, "As 4p": 0.05, "Se 4p": 0.033}}, "ground_state": {"method": "r²SCAN+rVV10", "program": "our DFT code", "energy_above_hull_meV_per_atom": 34, "magnetic_order": "none"}, "notes_on_the_results": {"notes": ["Part of La 5d lies far down, among the s bands, which pull its lower mark down to −8.0 eV, and can pull its centre too, which comes out at −2.59 eV, so neither is given as a value.", "Within 1.5 eV of the Fermi level the density of states, per eV and atom and averaged over about 0.1 eV, is highest (1.74) at the upper end of that range. Within 1.5 eV of the Fermi level it is lowest (0.065) at −0.60 eV."]}, "run_times": {"this_property": ["Our DFT code, r²SCAN+rVV10 single point with density of states (12 atoms, 256 k-points, 1,800-point k-mesh for the density of states): 2.6 min on 16 vCPUs (AMD EPYC)."]}}